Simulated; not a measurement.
{"what": "The least recoil energy that knocks Cl off a surface, as in sputtering and in the ion step of plasma atomic layer etching", "surface": "α-quartz SiO₂(0001) with 9.7 geminal silanols per nm², then modified (added HCl: 6 in the cell, or 4.2 per nm²)", "kick": "It's given to the Cl atom, along the outward normal.", "series": "Other records change the material, its ending, the modifier, its coverage, the kicked atoms or the angle.", "method": "Born–Oppenheimer molecular dynamics in plane-wave PAW DFT, with r²SCAN in VASP, a cutoff of 400 eV and no dipole correction. It has Γ alone, Gaussian smearing of 0.08 eV, whose free energy it follows, and the PAW files Cl, H, O and Si.", "search": "The kicked atoms are given one common velocity, and the rest start still, at 0 K. Velocity Verlet moves them on VASP's forces, with no thermostat and a time step that keeps each move under about 0.1 Å. As bonds stretch, the electrons are solved again from spin-polarised starts, and a lower state is taken. A trial near the threshold then goes back to about where that state became the lower. The energy that it still gains is added to the outward motion of the kicked atoms and their ligands. A trial ends once the leading atom has turned back, or has come clear, with whatever it carries, by 2.5 Å more than the covalent radii's sum and at least 4 Å, or by 0.8 Å less once it's over the whole slab and pulled by under 0.2 eV/Å. One that does neither in 1.6 ps or 700 steps, or that nears the slab's next image, counts as not leaving. One that is clear counts as leaving if it has energy to spare. That is its kinetic energy along the normal, less the binding that remains and the numerical drift of the total energy, of which a hot molecule, or one with atoms that weren't kicked, is charged only its rise's share. The binding comes from the slab and the fragment calculated apart, each neutral and as it stands. Kicks are tried until one that takes it off and one that doesn't lie within 6%. That assumes that a stronger kick never does less, which can fail where the atom runs into others or can take them with it. Where that seemed likely, a weaker kick was tried too.", "limits": "This is one site and one direction, and counts only the first flight. What leaves is taken to be neutral, and the electrons stay in their lowest state that was found. Their total spin is free to change, which a real flight may be too quick for, and would then cost more. There are no vibrations, which would spread the threshold, and no spin–orbit coupling, which would lower it for a heavy open-shell atom. It isn't the ion energy at which sputtering begins, since an ion passes on only part of its energy, and that has to be turned outwards.", "check_against_measurements": "Three thresholds in r²SCAN were checked against electron-beam damage. A threshold's largest part is the energy to free an atom, which was checked by 24 elements' cohesive energies, without zero-point or spin–orbit terms. In r²SCAN those are a mean of 0.36 eV (6%) off, and the differences between elements 0.51 eV (25%), of which 94% have the right sign. The three thresholds meet the marks that were set beforehand, and those differences miss theirs, of 20%. Neither check has a surface of this sort, so it's unchecked.", "slab": "Cl₆H₃₄O₈₄Si₃₅, over 144 Å². The slab was cut from the bulk crystal, with five planes of Si. Its lowest layers are held at the bulk's places, and their cut bonds are capped with OH. Its top was annealed with the learned potential PET-MAD-S 1.6, and r²SCAN+rVV10 then chose among several forms. The modified layer is the lowest, in r²SCAN+rVV10 in our DFT code, of those that learned potentials proposed after 7,987 trial structures. A plasma leaves a layer that is less ordered, and often thicker. Its lattice is r²SCAN+rVV10's, from our DFT code. Its free atoms were relaxed in r²SCAN in VASP, to a largest force of 0.03 eV/Å.", "threshold_in_r²SCAN": {"eV": 2.04, "between_eV": [1.962, 2.07], "found": "where the spare energy vanishes, by interpolation", "the_Cl_leaves_just_above_it_as": "HCl"}, "the_kicked_atoms": {"about": "In r²SCAN, before the kick. Bonds are judged by distance, up to 1.25 times the covalent radii's sum, but none is counted between a compound's cations, and only one for an H on a non-metal. Bader's charges scatter by about 0.1 e between like atoms.", "kicked_mass_Da": 35.5, "depth_of_the_Cl_under_the_highest_atom_Å": 1.03, "bonds_to_the_rest_Å": "none", "nearest_contact": "Cl–H, at 1.91 Å. With no bond by that rule, it may still be held by its charge or by hydrogen bonds.", "Bader_charges_e": {"the_kicked_Cl": -0.69}, "the_slab's_gap_on_these_k_points_eV": 5.86}, "frozen_removal_energy": {"about": "The energy to take the kicked atoms far away with every atom frozen, theirs and the slab's, as single points on the r²SCAN structure. The slab and the free atoms are each neutral, and each the lowest that a few starting spins led to. The other methods start from r²SCAN's electronic states, and only rVV10 has long-range dispersion. Nothing relaxes, so it's more than a desorption energy.", "eV": {"r²SCAN": 5.62, "r²SCAN+rVV10": 5.7, "PBEsol": 5.85, "RPBE": 5.27, "HSE06": 5.63}, "the_methods": "agree that it costs energy", "spread_eV": 0.57, "spread_%_of_r²SCAN's": 10.2, "moments_in_r²SCAN_μB": {"free Cl": 1, "the slab that is left": 1.0}}, "trials_in_r²SCAN": [{"kick_eV": 1.668, "outcome": "the Cl turned back", "after_fs": 514, "steps_calculated": 343, "highest_rise_Å": 4.27, "drift_of_the_total_energy_%_of_the_kick": 6.8}, {"kick_eV": 1.962, "outcome": "HCl comes clear, but would fall back", "after_fs": 526, "steps_calculated": 362, "highest_rise_Å": 5.89, "binding_that_remains_eV": 0.06, "spare_eV": -0.13, "drift_of_the_total_energy_%_of_the_kick": 23.2}, {"kick_eV": 2.07, "outcome": "HCl leaves", "after_fs": 402, "steps_calculated": 278, "highest_rise_Å": 6.08, "binding_that_remains_eV": 0.05, "spare_eV": 0.04, "drift_of_the_total_energy_%_of_the_kick": 14.9}, {"kick_eV": 3.45, "outcome": "HCl leaves", "after_fs": 218, "steps_calculated": 176, "highest_rise_Å": 6.68, "binding_that_remains_eV": 0.03, "spare_eV": 1.02, "drift_of_the_total_energy_%_of_the_kick": 8.1}, {"kick_eV": 4.901, "outcome": "HCl leaves", "after_fs": 182, "steps_calculated": 168, "highest_rise_Å": 7.04, "binding_that_remains_eV": 0.03, "spare_eV": 1.76, "drift_of_the_total_energy_%_of_the_kick": 8.5}, {"kick_eV": 8.168, "outcome": "ClH(OH₂) leaves", "after_fs": 97, "steps_calculated": 77, "highest_rise_Å": 5.26, "kinetic_energy_along_the_normal_eV": 3.99, "binding_that_remains_eV": 0.19, "spare_eV": 3.65, "drift_of_the_total_energy_%_of_the_kick": 2.4}], "the_slowest_flight_that_left": {"about": "In r²SCAN, after the kick of 2.07 eV. The rise, the kinetic energy and the pull are along the normal, for the centre of mass of the kicked atoms with any ligands that hung on them, less any that have broken away. Their moment is that within the PAW spheres, which hold only part of it.", "columns": ["fs", "rise_Å", "kinetic_energy_eV", "the_cell's_potential_energy_eV", "pull_back_eV_per_Å", "moment_μB"], "rows": [[16.3, 0.53, 1.79, 0.24, 0.78, 0.0], [32.8, 1.02, 1.44, 0.52, 0.61, 0.0], [52.3, 1.54, 1.14, 0.79, 0.63, 0.0], [73.3, 2.02, 0.81, 0.93, 0.67, 0.0], [98.8, 2.52, 0.67, 1.03, 0.37, 0.0], [125.8, 3.02, 0.56, 1.02, 0.04, 0.0], [155.8, 3.52, 0.41, 1.13, -0.31, 0.0], [193.09, 4.01, 0.23, 1.15, 0.36, 0.0], [243.39, 4.51, 0.13, 1.27, 0.62, 0.0], [294.81, 5.0, 0.19, 1.3, 0.83, 0.0], [342.34, 5.5, 0.16, 1.34, 0.59, 0.0], [394.16, 6.01, 0.19, 1.42, 1.01, 0.0]], "as_HCl_comes_clear": {"angle_from_the_normal_deg": 44, "kinetic_energy_of_its_sideways_motion_eV": 0.15, "kinetic_energy_of_its_rotation_and_vibration_eV": 0.0, "kinetic_energy_of_the_slab_eV": 0.45, "largest_move_of_an_atom_of_the_slab_Å": 3.93}}, "least_energy_of_a_particle_that_could_give_the_kick": {"about": "By the kinematics of one elastic head-on collision, from the r²SCAN threshold. They hold only for one direct hit from behind the atom, as by an electron that has crossed a thin foil, and aren't thresholds for a plasma's ions.", "an_ion_eV": {"He": 5.6, "Ne": 2.21, "Ar": 2.05, "Kr": 2.45, "Xe": 3.05}, "an_electron_keV": 32.0}, "tests_of_the_method": {"The frozen removal energy in r²SCAN on a shifted 2×2 mesh": {"eV": 5.63, "difference_eV": 0.01, "difference_%": 0.2}, "The frozen removal energy in r²SCAN with harder or semicore PAW files at 600 eV": {"eV": 5.67, "difference_eV": 0.05, "difference_%": 0.9}}, "structure": {"about": "In Å, with atoms counted from 0.", "cell": [[12.878, 0.0, 0.0], [-6.439, 11.153, 0.0], [0.0, 0.0, 26.7]], "symbols": ["Si", "Si", "Si", "Si", "Si", "Si", "Si", "O", "O", "O", "O", "O", "O", "O", "O", "O", "O", "O", "O", "O", "O", "Si", "Si", "Si", "Si", "Si", "Si", "Si", "O", "O", "O", "O", "O", "O", "O", "O", "O", "O", "O", "O", "O", "O", "H", "H", "H", "H", "H", "H", "H", "H", "H", "H", "H", "H", "H", "H", "O", "O", "O", "O", "O", "O", "O", "O", "O", "O", "O", "O", "O", "O", "Si", "Si", "Si", "Si", "Si", "Si", "Si", "O", "O", "O", "O", "O", "O", "O", "O", "O", "O", "O", "O", "O", "O", "Si", "Si", "Si", "Si", "Si", "Si", "Si", "O", "O", "O", "O", "O", "O", "O", "O", "O", "O", "O", "O", "O", "O", "Si", "Si", "Si", "Si", "Si", "Si", "Si", "O", "O", "O", "O", "O", "O", "O", "H", "O", "O", "O", "O", "O", "O", "O", "Cl", "Cl", "H", "H", "H", "H", "H", "Cl", "H", "H", "H", "H", "H", "Cl", "H", "H", "H", "H", "H", "Cl", "H", "H", "H", "Cl", "H"], "positions": [[-0.493, 2.562, 3.098], [-1.413, 7.342, 3.098], [4.106, 0.968, 3.098], [3.186, 5.748, 3.098], [2.267, 10.528, 3.098], [7.786, 4.155, 3.098], [6.866, 8.935, 3.098], [0.478, 3.7, 3.697], [-0.442, 8.48, 3.697], [5.077, 2.107, 3.697], [4.157, 6.887, 3.697], [9.677, 0.514, 3.697], [8.757, 5.293, 3.697], [-5.042, 10.073, 3.697], [-2.709, 11.097, 4.291], [2.81, 4.724, 4.291], [1.891, 9.504, 4.291], [7.41, 3.131, 4.291], [6.49, 7.911, 4.291], [-0.869, 1.538, 4.291], [-1.789, 6.317, 4.291], [-3.974, 10.299, 4.89], [1.545, 3.926, 4.89], [0.625, 8.706, 4.89], [6.144, 2.333, 4.89], [5.224, 7.113, 4.89], [10.744, 0.739, 4.89], [-3.054, 5.519, 4.89], [0.299, 1.628, 2.0], [-0.621, 6.408, 2.0], [4.898, 0.035, 2.0], [3.978, 4.815, 2.0], [3.058, 9.595, 2.0], [8.578, 3.222, 2.0], [7.658, 8.001, 2.0], [-1.658, 3.46, 2.441], [-2.578, 8.24, 2.441], [2.942, 1.867, 2.441], [2.022, 6.647, 2.441], [7.541, 0.274, 2.441], [6.621, 5.054, 2.441], [5.701, 9.833, 2.441], [0.004, 0.703, 2.009], [-0.916, 5.483, 2.009], [-1.836, 10.263, 2.009], [3.683, 3.89, 2.009], [2.764, 8.669, 2.009], [8.283, 2.296, 2.009], [7.363, 7.076, 2.009], [10.314, 3.192, 2.192], [-3.484, 7.972, 2.192], [2.035, 1.599, 2.192], [1.115, 6.379, 2.192], [6.634, 0.006, 2.192], [5.714, 4.786, 2.192], [4.794, 9.565, 2.192], [1.998, 2.525, 5.546], [1.116, 7.293, 5.484], [6.641, 0.922, 5.492], [5.664, 5.691, 5.5], [4.792, 10.49, 5.522], [10.311, 4.126, 5.536], [-3.495, 8.893, 5.509], [-4.664, 11.143, 6.089], [0.851, 4.779, 6.084], [-0.056, 9.531, 6.087], [5.449, 3.167, 6.092], [4.542, 7.952, 6.086], [10.08, 1.597, 6.095], [9.127, 6.37, 6.081], [1.737, 1.465, 6.739], [0.822, 6.27, 6.697], [-0.101, 11.024, 6.68], [5.398, 4.656, 6.712], [4.478, 9.435, 6.708], [10.054, 3.076, 6.739], [-3.791, 7.853, 6.71], [0.308, 1.661, 7.469], [-0.616, 6.544, 7.373], [4.855, 0.069, 7.272], [3.971, 4.87, 7.44], [3.002, 9.652, 7.315], [8.611, 3.295, 7.433], [7.635, 8.106, 7.369], [2.883, 1.651, 7.871], [1.948, 6.47, 7.836], [7.427, 0.07, 7.854], [6.558, 4.886, 7.811], [5.562, 9.604, 7.9], [-1.681, 3.281, 7.875], [-2.689, 8.054, 7.875], [-0.442, 2.543, 8.602], [-1.365, 7.396, 8.526], [4.183, 0.908, 8.467], [3.222, 5.797, 8.543], [2.284, 10.501, 8.489], [7.832, 4.209, 8.516], [6.871, 8.915, 8.538], [0.635, 3.574, 9.231], [-0.43, 8.555, 9.13], [5.262, 1.936, 9.058], [4.241, 6.905, 9.101], [9.765, 0.441, 9.044], [8.83, 5.341, 9.081], [-5.044, 10.058, 9.158], [3.75, -0.076, 9.68], [2.758, 4.945, 9.837], [1.872, 9.572, 9.734], [7.341, 3.354, 9.789], [6.493, 7.947, 9.774], [-0.976, 1.67, 9.851], [-1.794, 6.433, 9.749], [-3.997, 10.409, 10.318], [1.674, 3.915, 10.412], [0.6, 8.798, 10.367], [6.154, 2.405, 10.329], [5.179, 7.214, 10.383], [10.594, 0.869, 10.359], [-3.027, 5.581, 10.311], [1.813, 0.41, 11.325], [-4.862, 8.599, 14.674], [-0.038, 9.817, 11.474], [5.106, 3.234, 11.274], [4.435, 8.157, 11.467], [9.668, 1.844, 11.278], [9.055, 6.618, 11.373], [-5.408, 9.36, 14.26], [2.603, 2.614, 10.859], [1.0, 7.366, 10.969], [6.951, 1.23, 11.09], [5.578, 5.835, 11.144], [4.636, 10.712, 11.188], [-2.568, 4.342, 11.164], [-3.656, 9.097, 11.205], [2.628, 7.397, 13.691], [-5.497, 5.986, 13.548], [-5.172, 7.692, 14.31], [-0.583, 9.461, 12.205], [-3.891, 8.714, 14.409], [5.204, 10.826, 11.995], [4.391, 9.136, 11.307], [13.017, -0.293, 13.5], [1.228, 0.18, 12.164], [8.48, 6.318, 12.214], [2.178, 1.476, 11.205], [3.572, 2.823, 11.094], [-3.848, 7.629, 11.223], [-2.094, 8.847, 13.648], [-2.082, 10.926, 13.74], [1.395, 7.282, 11.856], [5.198, 4.222, 11.256], [-3.072, 9.157, 12.034], [6.087, 5.932, 11.994], [-2.05, 12.221, 13.528], [3.511, 7.725, 12.756], [6.604, 0.345, 11.356], [8.714, 1.611, 11.349], [0.708, 4.484, 12.071], [-2.91, 3.416, 11.235]], "held_atoms": [0, 1, 2, 3, 4, 5, 6, 7, 8, 9, 10, 11, 12, 13, 14, 15, 16, 17, 18, 19, 20, 21, 22, 23, 24, 25, 26, 27, 28, 29, 30, 31, 32, 33, 34, 35, 36, 37, 38, 39, 40, 41, 42, 43, 44, 45, 46, 47, 48, 49, 50, 51, 52, 53, 54, 55], "kicked_atoms": [147], "direction_of_the_kick": [0, 0, 1], "moves_of_over_0.2_Å_by_the_end_of_the_trial_at_2.07_eV": {"O 119": [0.07, -0.22, 0.26], "O 120": [0.35, 0.54, 1.57], "H 126": [0.43, 0.32, 1.31], "O 132": [0.21, -0.01, -0.18], "O 133": [0.18, -0.09, -0.06], "Cl 134": [-0.13, 0.6, -0.1], "Cl 135": [0.01, 0.31, 0.3], "H 136": [0.12, 0.65, 1.77], "H 137": [0.68, -0.06, 0.25], "H 138": [-0.38, 2.07, 4.58], "Cl 141": [0.09, -0.05, 0.37], "H 142": [-0.17, -0.28, 0.67], "H 143": [-0.21, -0.07, 0.57], "H 144": [-0.13, -0.32, 0.23], "H 146": [-0.09, -0.21, 0.06], "Cl 147": [-1.69, 2.73, 6.08], "H 148": [-0.94, -2.38, 1.54], "H 151": [0.25, -0.07, -0.18], "Cl 153": [0.24, -3.74, 1.21], "H 154": [-0.06, 0.31, -0.12]}}, "notes_on_the_results": {"doubts": ["The Cl is an ion on the surface, by its Bader charge, and what leaves is taken to be neutral. Unless a proton moves, much of the threshold is the cost of moving an electron."]}, "run_times": ["r²SCAN relaxation in VASP (159 atoms): 1,689 s on 32 vCPUs (AMD EPYC).", "single point in VASP (r²SCAN), 11 runs (154 to 159 atoms): 93 to 1,274 s each on 32 vCPUs (AMD EPYC, Intel Xeon).", "single points of a free atom or molecule in VASP, in several spin states (r²SCAN), 7 runs (1 to 5 atoms): 27 to 99 s each on 16 vCPUs (AMD EPYC, Intel Xeon).", "a leg of a r²SCAN trajectory in VASP, 18 runs (159 atoms): 438 to 4,883 s each on 32 vCPUs (AMD EPYC, Intel Xeon).", "single points in VASP (r²SCAN, r²SCAN+rVV10, PBEsol, RPBE), 2 runs (158 to 159 atoms): 187 to 585 s each on 32 vCPUs (AMD EPYC).", "single points of a free atom or molecule in VASP, in several spin states (r²SCAN, r²SCAN+rVV10, PBEsol, RPBE) (1 atoms): 41 s on 16 vCPUs (AMD EPYC).", "r²SCAN single point in VASP, with Bader's charges by critic2 (159 atoms): 239 s on 32 vCPUs (AMD EPYC).", "single points in VASP (r²SCAN, HSE06), 2 runs (158 to 159 atoms): 678 to 1,295 s each on 32 vCPUs (AMD EPYC, Intel Xeon).", "single points of a free atom or molecule in VASP, in several spin states (r²SCAN, HSE06) (1 atoms): 42 s on 16 vCPUs (Intel Xeon)."]}